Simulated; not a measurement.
{"property": "formation energy and charge levels of a defect in a 2D semiconductor or insulator", "host": "monolayer MoS₂ (2H) under 4% biaxial tension", "formula": "MoS2", "defect": "B on a site of S", "symbol": "B_S", "series": ["Atoms on a site of S, in monolayer MoS₂ under 4% biaxial tension, with what is put in changing", "B_S in monolayer MoS₂, with the biaxial strain changing"], "method": "Plane-wave PAW DFT in our DFT code, on a free-standing monolayer that repeats only in its plane, with no symmetry and no vibrations. r²SCAN+rVV10 made 68 rough relaxations in a cell of 48 sites at one k-point, from different sites, remade bonds, random moves and net spins, and from the lowest neutral shapes among 120 relaxations in a learned potential. The search had no starts from the learned potential PET-MAD. In 3,051 other cases its starts gave a neutral form over 0.1 eV (4% of a typical gap) below the other first starts' in 1.0%, and such a form of another defect in 2.4%. That test covered only neutral states. r²SCAN+rVV10 relaxed the lowest few at each charge in the main cell of 108 sites at Γ, and HSE06, which has no dispersion here, relaxed the lowest few of those, and each charge's shape at the next. r²SCAN+rVV10 also tried HSE06's lowest. rev-vdW-DF2 relaxed only r²SCAN+rVV10's lowest, or failing that HSE06's. Each of these three functionals has its own lattice, which is strained and held. Forces were brought under 0.025 eV/Å. The charges from −2 to +2 were tried. The screened hybrid is a single point on HSE06's structure. It is r²SCAN with a share of exact exchange that follows the sheet's calculated screening, from 5% at short range to 100% at long range. Spin–orbit coupling is only in the values that name it, which are single points with any moment along the normal. Each listed charge's lowest state in the main cell was tested by our DFT code's search for lower electronic states. A charged cell is corrected to a lone defect by our own form of the dielectric-slab correction (after Komsa and others, Phys. Rev. X 4, 031044), with r²SCAN+rVV10's static polarisabilities and the far atoms' potentials.", "lab_check_and_known_error": "This kind missed its lab check for levels, sites and ionisation energies, and passed it for the type of doping. The levels were measured by tunnelling in Mo and W dichalcogenides on substrates, while these sheets are free, and are themselves uncertain by 0.1 to 0.35 eV. With spin–orbit shifts added, HSE06's one-electron levels missed 21 measured depths by 0.30 eV on average (14% of the gap, against a mark of 10%), mostly by being shallower, and ordered 87% of clearly different pairs rightly. Its charge transition levels missed 12 by 0.29 eV (15%), the screened hybrid's by 0.27 (14%), and both ordered only 55% rightly. HSE06 had the measured type of doping in 24 of 26 cases, and the site, shape or spin in 10 of 14, some of them measured on thicker crystals, and two hosts' ionisation energies missed by 3% on average. Before doubtful measurements were set aside those were 25 of 29, 10 of 15 and, for three hosts, 6%. No formation energy was checked against a measurement. In r²SCAN+rVV10, and mostly in Mo and W dichalcogenides, a cell about twice as large moved formation energies and levels by 0.02 eV on average (under 1% of the mean energy or gap), though a shallow carrier's can move by 0.2. In that functional VASP repeated 49 formation energies to 0.02 eV on average (0.7% of their mean size), and 99 levels to under 0.01 eV (0.3% of the gap). In 59 cases from across this kind, a search with three times the starts found an HSE06 state that was over 0.1 eV lower (4% of a typical gap) at 10 of 195 charges, by up to 0.85 eV, though at none in a Mo or W dichalcogenide.", "definitions": "A defect counts as named while its guests stay near their sites and no other atom leaves its own by most of a bond. Other defects of the same atoms, such as swaps, weren't searched in full. Charge transition levels are thermodynamic, between the lowest shapes and spins found at each charge, and include the weakly screened energy of charging a sheet in vacuum. Of the band gaps, only the screened hybrid's and G₀W₀'s have that energy too, so a level just beyond another method's edge (a negative depth) can be inside a free sheet's gap. The screened hybrid's depths can be a few tenths of an eV too large, as its gap is mostly wider than G₀W₀'s and lacks spin–orbit coupling. A substrate or a dielectric would narrow the gap, and make donors and acceptors shallower. A carrier spreads over the cell if its mean weight on the outer half of the atoms is over 60% of that on all. A charge that is only such a carrier isn't counted, and a method that doesn't hold a charge has no value for its levels. A defect that is positive at mid-gap acts as a donor, and one that is negative as an acceptor, while a neutral one may still be a deep trap. There two charges are given where a level lies within 0.1 eV, and a neutral defect's spread carrier counts as given up. The screening length is 2π times the in-plane polarisability. One-electron levels are Kohn–Sham eigenvalues above that method's valence band, aligned by the far atoms with no charge correction. They're among the ten bands on either side of the last filled one, less those that spread over the cell. Without spin or spin–orbit coupling each holds two electrons. HSE06's solid reservoirs have r²SCAN+rVV10's cells, which are scaled to its own minimum unless they hold layers, chains or molecules. In a limit that is rich in one of the host's elements, the monolayer sets the other's, and no further compound is considered. A method in which the monolayer is unstable against its elements has no such limits. Heights count from the bent sheet, and nearest atoms are in Å from the defect's middle, with z along the normal. Moments are Hirshfeld's. A small v is a vacancy.", "notes": ["At the charge +2, r²SCAN+rVV10 didn't hold a further hole at the defect.", "At the charge -2, r²SCAN+rVV10 didn't hold a further electron at the defect."], "host_values": {"lattice_constants_Å": {"HSE06": [3.276], "r²SCAN+rVV10": [3.299], "rev-vdW-DF2": [3.297]}, "bonds_in_HSE06_Å": {"Mo–S": [2.42]}, "band_gap_eV": {"HSE06": 1.29, "screened hybrid": 1.76, "r²SCAN+rVV10": 0.88, "rev-vdW-DF2": 0.9, "r²SCAN+rVV10 with spin–orbit coupling": 0.88}, "valence_band_from_the_vacuum_eV": {"HSE06": -6.16, "screened hybrid": -6.36, "r²SCAN+rVV10": -5.9, "rev-vdW-DF2": -5.94, "r²SCAN+rVV10 with spin–orbit coupling": -5.9}, "static_screening_length_in_r²SCAN+rVV10_Å": 46.4, "formation_energy_eV_per_formula_unit": {"HSE06": -2.77, "r²SCAN+rVV10": -2.63, "rev-vdW-DF2": -2.54}}, "formation_energy_when_neutral_eV": {"from α-B and α-S": {"HSE06": 3.76, "r²SCAN+rVV10": 3.75, "rev-vdW-DF2": 3.73}, "on the two limits": "They are lower bounds, since a guest's own compounds with the host's elements may form first, which can raise them by several eV.", "Mo-rich, with B from α-B": {"HSE06": 2.37, "r²SCAN+rVV10": 2.43, "rev-vdW-DF2": 2.46}, "S-rich, with B from α-B": {"HSE06": 3.76, "r²SCAN+rVV10": 3.75, "rev-vdW-DF2": 3.73}}, "charge_with_the_Fermi_level_at_mid_gap": {"HSE06": "0 or -1", "screened hybrid": "0 or -1", "r²SCAN+rVV10": "0 or -1", "rev-vdW-DF2": "0 or -1"}, "charges_stable_within_the_gap": {"HSE06": [0, -1], "screened hybrid": [0, -1]}, "charge_transition_levels": [{"transition": "(+1/0)", "caution": "Some of these results are doubtful; see the notes after them.", "from_the_vacuum_eV": {"HSE06": -6.55, "screened hybrid": -6.49}, "above_the_valence_band_eV": {"HSE06": -0.39, "screened hybrid": -0.13}, "below_the_conduction_band_eV": {"HSE06": 1.68, "screened hybrid": 1.89}, "notes_on_the_results": {"caution": ["At the charge +1 the carrier is lower when spread over the cell in HSE06, where a higher state that holds it is counted."]}}, {"transition": "(0/-1)", "from_the_vacuum_eV": {"HSE06": -5.58, "screened hybrid": -5.54, "r²SCAN+rVV10": -5.51, "rev-vdW-DF2": -5.56, "r²SCAN+rVV10 with spin–orbit coupling": -5.51}, "above_the_valence_band_eV": {"HSE06": 0.57, "screened hybrid": 0.82, "r²SCAN+rVV10": 0.39, "rev-vdW-DF2": 0.38, "r²SCAN+rVV10 with spin–orbit coupling": 0.39}, "below_the_conduction_band_eV": {"HSE06": 0.71, "screened hybrid": 0.94, "r²SCAN+rVV10": 0.49, "rev-vdW-DF2": 0.53, "r²SCAN+rVV10 with spin–orbit coupling": 0.49}}], "agreement_of_the_methods": "HSE06, r²SCAN+rVV10 and rev-vdW-DF2 agree on the sign of the formation energy from the elements, and span 0.03 eV, or 1% of the largest. HSE06, screened hybrid, r²SCAN+rVV10 and rev-vdW-DF2 agree on its charge at mid-gap, though a level lies close to there. From the vacuum, the 2 functionals' (+1/0) levels span 0.06 eV, or 5% of HSE06's gap. From the vacuum, the 4 functionals' (0/-1) levels span 0.07 eV, or 5% of HSE06's gap.", "states": [{"charge": 1, "method": "HSE06", "net_spin_μB": 0, "structure": "One B lies 0.90 Å inwards and 0.25 Å sideways from a site of S, with 1 S at 2.04 Å and 3 Mo at 2.07 (×2) and 2.29 Å.", "one_electron_levels_in_the_gap_eV": {"HSE06": ["0.30: empty, 64% on Mo, 28% on S, 9% on B"]}, "charge_correction_eV": 0.71, "nearest_atoms": ["B 0.00 0.00 0.59", "S 0.23 0.14 -1.43", "Mo 0.28 -1.93 -0.08", "Mo -1.53 1.23 -0.07", "Mo 1.92 1.12 0.02", "S -1.39 -2.72 1.49", "S -3.06 0.17 1.49", "S 3.48 0.11 1.50", "S 1.83 2.97 1.50", "S 1.87 -2.76 1.49", "S -1.46 3.01 1.49", "Mo -3.04 -1.75 0.00"]}, {"charge": 0, "method": "HSE06", "net_spin_μB": 1, "structure": "One B lies 0.84 Å inwards and 0.12 Å sideways from a site of S, with 3 Mo at 2.10 (×2) and 2.21 Å and 1 S at 2.11 Å.", "largest_moments_μB": ["Mo 0.56", "Mo 0.12", "B 0.06"], "Bader_charges_e": ["B -0.24"], "one_electron_levels_in_the_gap_eV": {"HSE06": ["0.56: down, empty, 64% on Mo, 26% on S, 11% on B"], "r²SCAN+rVV10 with spin–orbit coupling": ["0.16: empty"]}, "nearest_atoms": ["B 0.00 0.00 0.64", "Mo 0.13 -1.96 -0.10", "Mo -1.63 1.10 -0.09", "S 0.11 0.07 -1.47", "Mo 1.82 1.06 -0.05", "S -3.15 0.09 1.48", "S -1.50 -2.77 1.48", "S 3.37 0.05 1.48", "S 1.72 2.91 1.48", "S 1.74 -2.80 1.48", "S -1.56 2.91 1.49", "Mo -3.16 -1.82 -0.02"]}, {"charge": -1, "method": "HSE06", "net_spin_μB": 0, "structure": "One B lies 0.77 Å inwards from a site of S, with 3 Mo at 2.14 Å and 1 S at 2.19 Å.", "Bader_charges_e": ["B -0.25"], "one_electron_levels_in_the_gap_eV": {"HSE06": [], "r²SCAN+rVV10 with spin–orbit coupling": []}, "charge_correction_eV": 0.68, "nearest_atoms": ["B 0.00 0.00 0.69", "Mo 1.72 1.00 -0.10", "Mo 0.00 -1.99 -0.11", "Mo -1.72 0.99 -0.11", "S 0.00 0.00 -1.51", "S -3.25 0.01 1.47", "S -1.64 2.81 1.47", "S 1.61 -2.82 1.47", "S -1.62 -2.82 1.47", "S 3.25 0.01 1.47", "S 1.63 2.81 1.47"]}], "run_times": ["r²SCAN+rVV10 single point in our DFT code (48 atoms): 20 s on 4 vCPUs (AMD EPYC).", "r²SCAN+rVV10 rough relaxations of the search, up to eight in turn, in our DFT code, 15 runs (48 atoms): 53 to 1,675 s each on 4 vCPUs (AMD EPYC 9755).", "relaxations with a learned potential, and not DFT (48 atoms): 7 s on one shared H100.", "r²SCAN+rVV10 single point in our DFT code, 4 runs (108 atoms): 23 to 113 s each on 16 vCPUs (AMD EPYC, Intel Xeon 6975P-C).", "r²SCAN+rVV10 relaxation in our DFT code, 8 runs (108 atoms): 96 to 343 s each on 16 vCPUs (AMD EPYC 9755).", "HSE06 single point in our DFT code (108 atoms): 11 s on one H200.", "HSE06 relaxation in our DFT code, 3 runs (108 atoms): 14 to 16 s each on one H100.", "HSE06 search for a lower electronic state in our DFT code, 3 runs (108 atoms): 37 to 81 s each on one H100.", "screened hybrid single point in our DFT code (108 atoms): 22 s on one H200.", "screened hybrid single point with a search for a lower electronic state in our DFT code, 3 runs (108 atoms): 33 to 85 s each on one H100.", "rev-vdW-DF2 single point in our DFT code (108 atoms): 31 s on 16 vCPUs (AMD EPYC).", "rev-vdW-DF2 relaxation with a search for a lower electronic state in our DFT code, 3 runs (108 atoms): 98 to 308 s each on 16 vCPUs (AMD EPYC 9755).", "r²SCAN+rVV10 search for a lower electronic state in our DFT code, 2 runs (108 atoms): 341 to 513 s each on 16 vCPUs (AMD EPYC 9755).", "r²SCAN+rVV10 spin–orbit single point in our DFT code (108 atoms): 16 s on one H200.", "r²SCAN+rVV10 spin–orbit single point with a search for a lower electronic state in our DFT code, 2 runs (108 atoms): 17 to 32 s each on one H100."]}